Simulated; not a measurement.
{"formula": "Cu2InGaS4", "space_group": "I-42m", "property": "relaxed structure and formation energy", "method": {"name": "r²SCAN", "program": "dft", "known_error": "On compounds other than oxides and halides in our tests, it missed measured formation enthalpies by 0.06 eV per atom and volumes by 1.6% on average. Its competing phases and elements may have used any of our builds. Put on one zero, their energies agreed within 0.13 meV per atom in nine of ten, but about one magnetic run in fifty ended in another state."}, "notes": ["A learned potential took the relaxation's first steps, and DFT finished it. No distortion of lower symmetry was looked for, except any that an order of spins or orbitals brings, so the crystal may be unstable against one.", "The hull is built from a list of measured and predicted phases of these elements, in the same method. Most of those were relaxed by a learned potential and then loosely by DFT, which in a few left the potential's cell as it was.", "In our tests the cohesive energies of 22 transition metals missed by 0.4 eV per atom on average, and a compound carries its elements' errors in proportion.", "Our list of phases has no other structure of this formula, so none was compared.", "r²SCAN puts Cu's and Ag's filled d levels too high, so such a compound's gap is typically 0.6 to 1.1 eV too narrow, and can close."], "caution": "Some of these results are doubtful; see the notes after them.", "structure": {"cell": {"a": 5.427, "c": 10.775}, "sites": [["Cu", "4d", 0, 0.5, 0.25], ["In", "2a", 0, 0, 0], ["Ga", "2b", 0, 0, 0.5], ["S", "8i", 0.2346, 0.2346, 0.3672]], "relaxed_in": "r²SCAN", "before_relaxation": {"source": "a calculated one from the Alexandria database", "space_group": "I-42m", "cell": {"a": 5.477, "c": 10.877}, "sites": [["Cu", "4d", 0, 0.5, 0.25], ["In", "2a", 0, 0, 0], ["Ga", "2b", 0, 0, 0.5], ["S", "8i", 0.2349, 0.2349, 0.3666]]}}, "values": {"formation_energy_eV_per_atom": -0.673, "energy_above_hull_meV_per_atom": 3, "cohesive_energy_eV_per_atom": 3.78, "band_gap_eV": 0.59, "gap_is_direct": true, "least_direct_gap_eV": 0.59, "density_g_per_cm3": 4.6, "volume_Å3_per_atom": 19.83, "magnetic_order": "none", "dimensions_of_bonding": 3, "is_polar": false, "nearest_neighbours_Å": {"Cu–S": 2.3, "Ga–S": 2.3, "In–S": 2.49}, "neighbours": {"Cu": "4 S at 2.30 Å [CuS₄ tetrahedron]", "In": "4 S at 2.49 Å [InS₄ tetrahedron]", "Ga": "4 S at 2.30 Å [GaS₄ tetrahedron, angles 103 to 113°]", "S": "1 Ga at 2.30 Å, 2 Cu at 2.30 Å and 1 In at 2.49 Å"}, "shortest_distances_of_other_pairs_Å": {"Cu–In": 3.82, "Cu–Ga": 3.82, "Cu–Cu": 3.84, "In–Ga": 3.84}, "lowest_mixture_of_other_formulas": [{"formula": "CuGaS2", "space_group": "I-42d", "share_of_atoms": 0.5, "formation_energy_eV_per_atom": -0.712, "structure_is_from": "the Materials Project"}, {"formula": "CuInS2", "space_group": "I-42d", "share_of_atoms": 0.5, "formation_energy_eV_per_atom": -0.64, "structure_is_from": "the Materials Project"}], "energy_above_that_mixture_meV_per_atom": 3}, "notes_on_the_results": {"notes": ["With a gap as narrow as this crystal's, r²SCAN can put the wrong valley lowest, as it does in Ge.", "Through its 4 S, Cu shares corners with 4 Cu (Cu–S–Cu 113°), 4 In and 4 Ga. Through its 4 S, In shares corners with 8 Cu and 4 Ga. Through its 4 S, Ga shares corners with 8 Cu and 4 In.", "The formation energy is relative to fcc Cu, tetragonal In, α-Ga and orthorhombic S₈.", "No moments survive from a start with parallel spins.", "The band gap is direct, at Γ."]}, "run_times": {"relaxation_and_ground_state": ["The learned potential PET-MAD, first guess at the structure, which DFT may not use (8 atoms): 10 s on 4 vCPUs (Intel Xeon).", "r²SCAN single point, 3 runs (8 atoms): from 9 s (75 k-points, spin-polarised) to 13 s (245 k-points) on 4 vCPUs (Intel Xeon), summing to 35 s.", "r²SCAN relaxation (8 atoms, 147 k-points, 4 steps): 12 s on 4 vCPUs (Intel Xeon 6975P-C).", "r²SCAN single point with band energies, 2 runs (8 atoms, 147 k-points): 4 s (bands at 3 k-points) and 11 s (bands at 90 k-points) on 4 vCPUs (AMD EPYC 9R45).", "Together these used 4.8 vCPU-minutes."]}}